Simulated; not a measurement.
{"formula": "Sr2TaNbO6", "space_group": "Fm-3m", "property": "optical response and colour of a metal", "method": {"name": "r²SCAN", "program": "dft", "known_error": "In our tests on 21 metals, its reflectance near 633 nm missed the measured one by 4 percentage points in the median, but by 19 to 28 in copper, TiN and AuAl₂, and in an earlier test by 38 in VN."}, "notes": ["The spectrum is that of independent particles, without local fields or spin–orbit coupling. The free electrons' damping isn't calculated, but taken as 0.1 eV. The transitions between bands are smeared by 0.1 eV, and their lifetimes, which would smooth peaks and dips, are left out.", "A reflectance is a flat surface's at normal incidence, and the colour is that of its mirror reflection in daylight. They and ε are means over polarisations. The film is free-standing and has that mean ε, and the sunlight is AM1.5G. The sphere is far smaller than the wavelength, and a value for a range is a mean over photon energy. The dip is the lowest clear local minimum from 390 to 750 nm, and its place is only rough.", "Correlation, which makes the electrons of a narrow d band heavier, is left out, so the real plasma energies are probably lower.", "The lowest plasmon is taken as the first energy at which ε₁ rises through zero with an ε₂ under 2, or under 5 if that zero is sharp. The strongest peak of energy loss can lie far higher."], "values": {"unscreened_plasma_energy_of_free_electrons_eV": 4.8, "lowest_plasmon_eV": 2.21, "interband_onset_eV": null, "width_of_clear_window_above_plasmon_eV": 0.21, "reflectance_percent": {"450 nm": 8, "550 nm": 9, "633 nm": 59, "650 nm": 65}, "permittivity_at_633_nm": {"ε1": -1.3, "ε2": 0.77}, "dip_in_reflectance": {"wavelength_nm": 420, "reflectance_percent": 2}, "interband_ε2": {"0.5 eV": 0.87, "0.75 eV": 0.24, "1 eV": 0.09, "1.25 eV": 0.04, "1.5 eV": 0.02, "2 eV": 0.49, "3 eV": 0.45, "5 eV": 0.78}, "plasmonic_quality_−ε1/ε2_at_633_nm": 1.7, "colour_CIELAB": {"L*": 53, "a*": 45, "b*": 37, "C*": 58}, "sunlight_absorbed_by_an_opaque_piece_percent": 39, "daylight_through_a_10_nm_film_percent": 91, "absorption_of_a_small_sphere_in_water_um2_per_um3": {"400 to 700 nm": 20, "700 to 1350 nm": 47}, "mean_interband_ε2_from_800_to_2500_nm": 0.17}, "structure": {"cell": {"a": 8.073}, "sites": [["Sr", "8c", 0.25, 0.25, 0.25], ["Ta", "4a", 0, 0, 0], ["Nb", "4b", 0.5, 0.5, 0.5], ["O", "24e", 0.2481, 0, 0]], "relaxed_in": "r²SCAN", "starting_structure": "a calculated one from the Alexandria database"}, "ground_state": {"method": "r²SCAN", "program": "dft", "energy_above_hull_meV_per_atom": 47, "magnetic_order": "none"}, "notes_on_the_results": {"notes": ["With the transitions between bands, the lowest plasmon lies at 2.21 eV, where the mean ε₁ rises through zero and ε₂, with the free electrons' part, is 0.63.", "Up to 8 eV, the mean ε₂ of the transitions between bands has local peaks of 1.6 at 2.6 eV, 0.98 at 4.9 eV and 6.8 at 6.8 eV. It is already over 1 at 0.3 eV, the lowest energy that is looked at, so no onset is given. But it falls under 1 higher up. Counting only energies below 5 eV, it stays there longest from 2.77 eV, and that stretch ends at 5.27 eV. It stays under 1 from the plasmon up to 2.42 eV, which is a clear window of 0.21 eV.", "Between 0.5 and 5 eV, a small sphere of it in water absorbs with its most prominent peak at 1.68 eV, where its cross-section for each volume is 323 μm² per μm³ and ε is −3.6 + 0.56i. The sphere's plasmon needs ε₁ near −3.5 and a small ε₂."]}, "run_times": {"this_property": ["r²SCAN single point with independent-particle optics (10 atoms, 8×8×8 k-mesh, 105 bands, k·p interpolation between the k-points): 24 s on 4 vCPUs (AMD EPYC)."]}}